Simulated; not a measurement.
{"formula": "Rb3Ce2MgSe6", "space_group": "C2/m", "property": "altermagnetism and spin splitting", "method": {"name": "r²SCAN+rVV10", "program": "dft", "known_error": "Its classing of a given order agreed with a second analysis for all 137 antiferromagnets in our tests, so it is as sure as the calculated order and structure."}, "notes": ["The remaining notes are on the crystal's structure and ground state.", "r²SCAN leaves the 4f electron of trivalent Ce at the Fermi level, which can make an insulator a metal. A partly filled 4f shell has several states in r²SCAN, and a calculation can end in one that is up to 0.1 eV per atom above the lowest.", "r²SCAN+rVV10 can give a metal moments that are too large, or that the real one lacks, and can choose the wrong order."], "caution": "The crystal's structure or ground state is in some doubt; see the notes after the results.", "values": {"is_altermagnet": false, "largest_spin_moment_within_a_sphere_μB": 0.59}, "structure": {"cell": {"a": 7.34, "b": 12.721, "c": 8.239, "beta": 107.33}, "sites": [["Rb", "2a", 0, 0, 0], ["Rb", "4g", 0, 0.333, 0], ["Ce", "4h", 0, 0.1666, 0.5], ["Mg", "2d", 0, 0.5, 0.5], ["Se", "4i", 0.2393, 0, 0.6962], ["Se", "8j", 0.2282, 0.3368, 0.6957]], "relaxed_in": "r²SCAN+rVV10", "starting_structure": "a calculated one from the Alexandria database"}, "ground_state": {"method": "r²SCAN+rVV10", "program": "dft", "energy_above_hull_meV_per_atom": 20, "magnetic_order": "antiferromagnetic", "kind_of_order_is_decided_in_this_method": false}, "notes_on_the_results": {"notes": ["In the calculated order, spins are opposed in 1/3 of the Ce–Ce pairs at 4.24 Å. The real crystal's pattern can be another.", "It isn't an altermagnet, since a translation takes one spin's atoms to the other's, which makes the two spins' bands the same at every k-point. None of the orders that were searched is one.", "The remaining notes are on the crystal's structure and ground state.", "The magnetic order is undecided, since the states that were compared may fill their orbitals differently.", "The ground state's Fermi level lies less than 0.1 eV above a gap of about 0.9 eV, with 2 electrons between them for every 24 atoms, and less than 0.1 eV below a gap of about 0.6 eV, with 2 holes between them for every 24 atoms."]}}